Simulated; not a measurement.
{"formula": "Cs5TlF6", "space_group": "C2/m", "property": "effective masses", "method": {"name": "r²SCAN without spin–orbit coupling or phonons, as the bare bands' conductivity masses, averaged over each edge's carriers at 300 K", "program": "The DFT code and BoltzTraP2 26.3.1"}, "notes": ["A carrier's mass is the harmonic mean over directions.", "The distance to the next band is the least at one k-point, among the states within 0.1 eV of the edge.", "Spin–orbit coupling on its heavy atoms can change the masses markedly.", "Coordinates of k are in the reciprocal axes of the conventional cell.", "The remaining notes are on the crystal's structure and ground state.", "Without spin–orbit coupling, the gap in r²SCAN of a halide of Tl or Pb is typically about 10% too narrow.", "With spin–orbit coupling a gap in r²SCAN is usually too narrow, so it needn't be nearer the real one than the gap without."], "caution": "Some of these results are doubtful; see the notes after them.", "structure": {"cell": {"a": 7.276, "b": 12.599, "c": 7.264, "beta": 109.51}, "sites": [["Cs", "2a", 0, 0, 0], ["Cs", "4g", 0, 0.3336, 0], ["Cs", "4h", 0, 0.1668, 0.5], ["Tl", "2d", 0, 0.5, 0.5], ["F", "4i", 0.2625, 0, 0.7431], ["F", "8j", 0.2403, 0.3407, 0.743]], "relaxed_in": "r²SCAN", "starting_structure": "a calculated one from the Alexandria database"}, "values": {"electron_mass_mₑ": 1.9, "electron_masses_by_direction_mₑ": {"along b": 1.5, "at 11° from c": 1.7, "at 11° from the normal to the bc plane": 3.1}, "electron_density_of_states_mass_mₑ": 3.5, "effective_density_of_conduction_states_at_300_K_per_cm3": 1.6e+20, "conduction_bottom_at": "near k = (0.01, 0.64, −0.01)", "distance_to_the_next_conduction_band_eV": 0.18, "hole_mass_mₑ": 8.8, "hole_masses_by_direction_mₑ": {"at 4° from [10−1]": 3.7, "along b": 27, "at 4° from [101]": 27}, "hole_density_of_states_mass_mₑ": 13, "effective_density_of_valence_states_at_300_K_per_cm3": 1.2e+21, "valence_top_at": "near k = (0.38, 1, −0.14)", "distance_to_the_next_valence_band_eV": 0.74}, "ground_state": {"method": "r²SCAN", "program": "dft", "energy_above_hull_meV_per_atom": 19, "magnetic_order": "none"}, "notes_on_the_results": {"on_the_method": {"known_error": "We have no test on bands as narrow as its holes', whose masses depend strongly on the functional, and whose real carriers often hop as small polarons."}}, "run_times": {"this_property": ["r²SCAN single point with band energies, 5 runs (12 atoms, 36 k-points): from 6 s (bands at 63 k-points) to 20 s (bands at 320 k-points) on 16 vCPUs (Intel Xeon), summing to 72 s.", "r²SCAN single point with band energies, 2 runs (12 atoms, 36 k-points): 4 s (bands at 2 k-points) and 5 s (bands at 14 k-points) on 4 vCPUs (AMD EPYC).", "BoltzTraP2, band interpolation and Boltzmann transport (12 atoms, 4 bands, 576 irreducible k-points): 30 s on 4 vCPUs (Intel Xeon).", "Together these used 22 vCPU-minutes."]}}